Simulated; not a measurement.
{"formula": "TiCuAl2", "space_group": "P4/mmm", "property": "plasma frequency and Fermi velocity", "method": {"name": "r²SCAN", "program": "The DFT code and BoltzTraP2 26.3.1", "known_error": "In our tests on 28 metals, its plasma frequencies missed the measured ones by 13% in the median and were mostly too high, most of all in the magnets Fe and FeSn, at 1.7 and 2.6 times the measured."}, "notes": ["BoltzTraP2 interpolated the bands from 315 irreducible k-points. The sums over the Fermi surface are at 300 K, without spin–orbit coupling. The plasma frequency is Drude's, unscreened. All electrons are taken to have one mean free path λ, which isn't calculated. Correlations that make electrons heavier are left out."], "structure": {"cell": {"a": 2.861, "c": 7.057}, "sites": [["Ti", "1a", 0, 0, 0], ["Cu", "1b", 0, 0, 0.5], ["Al", "2h", 0.5, 0.5, 0.2767]], "relaxed_in": "r²SCAN", "starting_structure": "a calculated one from the Alexandria database"}, "values": {"plasma_frequency_eV": 4.72, "rms_fermi_velocity_1e5_m_per_s": 4.88, "resistivity_times_mean_free_path_1e-16_ohm_m2": 11.8, "lowest_plasma_frequency_eV": 3.77, "highest_plasma_frequency_eV": 5.12, "resistivity_times_mean_free_path_along_best_axis_1e-16_ohm_m2": 10.3, "resistivity_times_mean_free_path_along_worst_axis_1e-16_ohm_m2": 16.8}, "ground_state": {"method": "r²SCAN", "program": "dft", "energy_above_hull_meV_per_atom": 47, "magnetic_order": "none"}, "notes_on_the_results": {"notes": ["The plasma frequency is 5.12 eV in the ab plane and 3.77 along c, with a root mean square of 4.72. On their own k-mesh, these sums have 0.52 states per eV and atom at the Fermi level.", "The resistivity times λ is 10.3 × 10⁻¹⁶ Ω m² in the ab plane and 16.8 along c, with a harmonic mean of 11.8.", "The remaining notes are on the crystal's structure and ground state.", "The crystal lies 47 meV per atom above another structure of this formula, one from OQMD in space group P4/mmm too but with its atoms arranged differently."]}, "run_times": {"this_property": ["r²SCAN single point with band energies, 3 runs (4 atoms, 768 k-points): from 10 s (bands at 135 k-points) to 11 s (bands at 320 k-points) on 4 vCPUs (Intel Xeon), summing to 32 s.", "BoltzTraP2, band interpolation and Boltzmann transport, 2 runs (4 atoms, 4 bands): 12 s (315 irreducible k-points) and 13 s (135 irreducible k-points) on 4 vCPUs (AMD EPYC).", "Together these used 3.8 vCPU-minutes."]}}